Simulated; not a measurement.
{"material": "rutile TiO₂ with 1 Pb for Ti and 2 F for O in 8 formula units, in the lowest arrangement found, stress-free", "wanted": "its energy against competing phases", "series": ["rutile TiO₂ with 1 M for Ti and 2 F for O in 8 formula units, in the lowest arrangement found, stress-free: M changes", "rutile TiO₂ with 1 Pb for Ti in 8 formula units, made neutral, in the lowest arrangement found, stress-free: what makes it neutral changes", "rutile TiO₂ with n times 1 Pb for Ti and 2 F for O, in the lowest arrangement found, stress-free: the share changes"], "method": "Plane-wave PAW DFT in VASP 6.6.1 (a patched build, r10), at 0 K and without spin, in a neutral periodic cell, Ti₇PbO₁₄F₂. It has a cutoff of 600 eV, mostly the GW potentials, a correction for Pulay stress, and 16 k-points, moved a quarter of a step off Γ. The learned potential PET-MAD relaxed all 29 distinct arrangements of the added and missing atoms. It then searched for distortions from 203 shaken starts, and PBEsol relaxed its lowest minimum. The arrangements had two searches, of which the second and longer favoured symmetric ones, and replaced the first only if PBEsol put it 3 meV per formula unit lower. Each functional relaxed the atoms and the lattice itself, and went on downhill wherever a vibration at Γ was unstable, alone or with a strain, whose stiffness was taken from the learned potential. So only distortions with this cell's period were tried. Each other phase has its own search and relaxations, in a cell and on a k-mesh of its own. The α-PbO₂-type cell had no test of its vibrations in DFT. HSE06's energies are for the r²SCAN+rVV10 structures, as PBEsol's on a fine k-mesh plus the hybrid's change from it on a coarse one.", "definitions": "A formula unit is that of the undoped host, TiO₂, with its share of any added or missing atoms. Energies have no zero-point or thermal part, and no surfaces. A cell's framework is the bonds of the cations on Ti's sites, up to 1.3 times each one's mean length. The cell counts as its phase while it keeps most of the ideal framework's bonds, gains few others, and keeps roughly its shape, so it may be tilted, distorted, or rebuilt around a dopant. Coordinations are Hoppe's effective ones.", "known_errors": ["Against measurements, where the first method is judged by marks that were set beforehand.", "The enthalpy from undoped rutile to anatase, brookite and α-PbO₂-type TiO₂, in r²SCAN+rVV10, PBEsol, the LDA and HSE06: 3 changes are off by 169%, 287%, 240% and 305% of their mean size (mark 50%); the sign is right in 0, 0, 0 and 0 of 3 (mark 100%). That misses.", "Every method here puts undoped anatase, brookite and α-PbO₂-type TiO₂ below rutile, though all three are measured to lie above it.", "In four cases, finer k-meshes moved these energies by up to 1.5 meV per formula unit (6% of that difference), and HSE06's by up to 4 meV (1% of that one).", "A doped cell is one arrangement, and not an average over them. So the arrangement, and the cell's shape, can decide the sign of a change, and of a trend with the share.", "The learned potential slightly favours polar forms. Of the first 135 cells that were searched again from another seed, two ended lower, by 1 and 4 meV per formula unit. "], "doubts": ["Some of these results are doubtful; see the notes after them."], "the anatase phase's energy over the rutile one's, in meV per formula unit": {"r²SCAN+rVV10": -123.2, "PBEsol": -133.1, "LDA": -135.9, "HSE06": -167.3, "methods_agree_on_the_sign": "yes"}, "the α-PbO₂-type phase's energy over the rutile one's, in meV per formula unit": {"r²SCAN+rVV10": -11.4, "PBEsol": 29.2, "LDA": -6.3, "HSE06": 60.1, "methods_agree_on_the_sign": "no"}, "changes": {"from": "rutile TiO₂, stress-free", "the anatase phase's energy over the rutile one's, in meV per formula unit": {"r²SCAN+rVV10": -118.9, "PBEsol": -70.3, "LDA": -101.3, "HSE06": -76.0, "methods_agree_on_the_sign": "yes"}, "the α-PbO₂-type phase's energy over the rutile one's, in meV per formula unit": {"r²SCAN+rVV10": 15.2, "PBEsol": 51.6, "LDA": 22.2, "HSE06": 66.3, "methods_agree_on_the_sign": "yes"}}, "each_phase_in_r²SCAN+rVV10": {"rutile": {"space_group": "Imm2", "a_b_c_A": [4.951, 4.951, 2.991], "volume_per_formula_unit_A3": 36.12, "mean_bond_A_and_coordination": {"Ti": [1.919, 5.3], "Pb": [2.415, 5.5]}, "framework's_bonds": {"ideal": 48, "lost": 3, "new": 0}, "largest_shift_from_an_ideal_site_A": 0.57, "HSE06_gap_eV": 3.08}, "anatase": {"space_group": "P-42m", "a_b_c_A": [3.788, 3.788, 10.56], "volume_per_formula_unit_A3": 37.88, "mean_bond_A_and_coordination": {"Ti": [1.922, 5.7], "Pb": [2.505, 6.0]}, "framework's_bonds": {"ideal": 48, "lost": 2, "new": 0}, "largest_shift_from_an_ideal_site_A": 0.9, "HSE06_gap_eV": 3.31}, "α-PbO₂-type": {"space_group": "P1", "a_b_c_A": [4.714, 5.716, 4.987], "volume_per_formula_unit_A3": 33.58, "mean_bond_A_and_coordination": {"Ti": [1.911, 4.9], "Pb": [2.374, 5.7]}, "framework's_bonds": {"ideal": 48, "lost": 0, "new": 2}, "largest_shift_from_an_ideal_site_A": 0.48, "HSE06_gap_eV": 3.01}}, "notes_on_the_results": {"doubts": ["The α-PbO₂-type cell is partly rebuilt, since its framework has 2 bonds that the ideal phase lacks.", "The functionals end in different forms of the α-PbO₂-type cell, whose framework's bonds number 50 in r²SCAN+rVV10, 47 in PBEsol and 49 in the LDA."]}, "run_times": ["a search with the learned potential PET-MAD, 3 runs (24 atoms): 101 to 167 s each on 16 vCPUs (AMD EPYC, Intel Xeon).", "a search with the learned potential PET-MAD, 3 runs (24 atoms): 168 to 207 s each on 32 vCPUs (AMD EPYC, Intel Xeon).", "PBEsol relaxation in VASP, 11 runs (24 atoms): 70 to 584 s each on 16 vCPUs (AMD EPYC, Intel Xeon).", "PBEsol forces on displaced atoms in VASP, 5 runs (24 atoms): 990 to 1,547 s each on 16 vCPUs (AMD EPYC, Intel Xeon).", "r²SCAN+rVV10 relaxation in VASP, 3 runs (24 atoms): 485 to 1,838 s each on 16 vCPUs (AMD EPYC, Intel Xeon).", "PBEsol permittivity and Born charges by perturbation theory in VASP, 3 runs (24 atoms): 890 to 1,709 s each on 16 vCPUs (AMD EPYC).", "r²SCAN+rVV10 forces on displaced atoms in VASP, 6 runs (24 atoms): 743 to 2,024 s each on 16 vCPUs (AMD EPYC, Intel Xeon).", "r²SCAN+rVV10 relaxation under constant forces in VASP, 2 runs (24 atoms): 1,169 to 1,393 s each on 16 vCPUs (AMD EPYC).", "r²SCAN+rVV10 levels on a fine mesh in VASP (24 atoms): 770 s on 16 vCPUs (AMD EPYC).", "PBEsol relaxation under constant forces in VASP, 2 runs (24 atoms): 237 to 280 s each on 16 vCPUs (AMD EPYC, Intel Xeon).", "PBEsol levels on a fine mesh in VASP, 4 runs (24 atoms): 302 to 506 s each on 16 vCPUs (AMD EPYC, Intel Xeon).", "LDA relaxation in VASP, 3 runs (24 atoms): 161 to 652 s each on 16 vCPUs (AMD EPYC, Intel Xeon).", "LDA forces on displaced atoms in VASP, 6 runs (24 atoms): 125 to 823 s each on 16 vCPUs (AMD EPYC, Intel Xeon).", "LDA permittivity and Born charges by perturbation theory in VASP (24 atoms): 1,085 s on 16 vCPUs (AMD EPYC).", "LDA relaxation under constant forces in VASP, 2 runs (24 atoms): 241 to 275 s each on 16 vCPUs (AMD EPYC).", "LDA levels on a fine mesh in VASP (24 atoms): 293 s on 16 vCPUs (AMD EPYC).", "HSE06 single point in VASP, 3 runs (24 atoms): 569 to 1,149 s each on 32 vCPUs (AMD EPYC).", "dielectric-dependent hybrid single point in VASP (24 atoms): 592 s on 32 vCPUs (AMD EPYC)."]}